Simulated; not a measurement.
{"formula": "VPtSi", "space_group": "Pnma", "property": "Bader charges", "method": {"name": "r²SCAN, with Bader's analysis of the density", "program": "our DFT code", "known_error": "In our tests on over 100 crystals, our DFT code's and VASP's mean charges of an element differed by 0.01 e in the median, and by about 0.3 e at most, in perchlorates, where our DFT code's match a calculation with all the electrons."}, "notes": ["A Bader charge is not an oxidation state: in a salt it's usually smaller, and in an alloy it also counts how the atoms share the space.", "Our own script averages the atoms' charges, and gives any maximum of the density on a bond between two like atoms of a non-metal or metalloid to those atoms.", "The values leave out spin–orbit coupling.", "The remaining notes are on the crystal's structure and ground state.", "r²SCAN can choose the wrong magnetic order, or give one to a crystal that really has none."], "caution": "The crystal's structure or ground state is in some doubt; see the notes after the results.", "values": {"mean_charges_e": {"V": 1.15, "Pt": -1.78, "Si": 0.63}, "mean_basin_volumes_Å3": {"V": 10.7, "Pt": 21.1, "Si": 11.4}}, "structure": {"cell": {"a": 6.209, "b": 3.852, "c": 7.227}, "sites": [["V", "4c", 0.0284, 0.25, 0.1745], ["Pt", "4c", 0.1513, 0.25, 0.5651], ["Si", "4c", 0.2595, 0.25, 0.8768]], "relaxed_in": "r²SCAN", "starting_structure": "a calculated one from the Alexandria database"}, "ground_state": {"method": "r²SCAN", "program": "our DFT code", "energy_above_hull_meV_per_atom": 0, "magnetic_order": "antiferromagnetic"}, "notes_on_the_results": {"notes": ["The remaining notes are on the crystal's structure and ground state.", "Calculated moments can open a gap as narrow as this crystal's in one that is really a metal, as r²SCAN's do in TaSe₂, though a real gap may also be wider."]}, "run_times": {"this_property": ["Our DFT code, r²SCAN single point with Bader charges (12 atoms, 224 k-points, spin-polarised): 2.3 min on 4 vCPUs (AMD EPYC)."]}}